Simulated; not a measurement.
{"formula": "Ag2Bi2Al2S3Cl8", "space_group": "P-62c", "property": "band gap", "method": {"name": "HSE06, without phonons or spin–orbit coupling, but for the values that name the coupling", "program": "dft", "known_error": "In our tests on 56 compounds of Tl, Pb or Bi, HSE06 without spin–orbit coupling missed the measured gap by 0.5 eV on average, and was usually too wide."}, "notes": ["The change that spin–orbit coupling makes to the gap is from HSE06 made self-consistent with it.", "HSE06's band edges weren't searched for again with the coupling, so its gap with that may really be narrower.", "In our tests on 16 gaps under 4 eV, HSE06 with the coupling was 0.2 eV narrower than measured on average, and it can be 1 eV narrower in an ionic crystal."], "caution": "The crystal's structure or ground state is in some doubt; see the notes after the results.", "values": {"band_gap_eV": 2.82, "gap_type": "direct", "valence_top_at": "Γ", "conduction_bottom_at": "Γ", "least_direct_gap_eV": 2.82, "band_gap_with_spin_orbit_eV": 2.07, "least_direct_gap_with_spin_orbit_eV": 2.07}, "measured": ["Measured: band gap 2.2 eV (powder, diffuse reflectance)."], "structure": {"cell": {"a": 6.892, "c": 22.016}, "sites": [["Ag", "2b", 0, 0, 0.25], ["Ag", "2c", "1/3", "2/3", 0.25], ["Bi", "4f", "1/3", "2/3", 0.6709], ["Al", "4f", "1/3", "2/3", 0.0802], ["S", "6h", 0.3794, 0.0475, 0.25], ["Cl", "4f", "1/3", "2/3", 0.5157], ["Cl", "12i", 0.099, 0.7592, 0.1165]], "relaxed_in": "r²SCAN+rVV10", "starting_structure": "a calculated one from the Materials Project"}, "ground_state": {"method": "r²SCAN+rVV10", "program": "dft", "energy_above_hull_meV_per_atom": 6, "band_gap_eV": 2.14, "band_gap_with_spin_orbit_eV": 1.39, "magnetic_order": "none"}, "notes_on_the_results": {"notes": ["The remaining notes are on the crystal's structure and ground state.", "The ground state's band edges weren't searched for again with spin–orbit coupling, so its gap with that may be too wide."]}, "run_times": {"this_property": ["HSE06 single point with band energies (34 atoms, 16 k-points, bands at 4 k-points): 62 s on 32 vCPUs (AMD EPYC).", "HSE06 single point (34 atoms, 9 k-points): 37 s on 16 vCPUs (AMD EPYC).", "HSE06+SOC single point (34 atoms, 9 k-points): 2.1 min on 32 vCPUs (AMD EPYC).", "Together these used 1.8 vCPU-hours."]}}